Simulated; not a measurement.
{"title": "SiH₂Cl₂(g) → SiH₂Cl* + Cl*, at the two atoms of one dimer (bare Si and bare Si) on otherwise H-covered Si(001)-2×1", "sort": "dissociative adsorption", "process": "epitaxy on Si from the vapour, or its doping, pretreatment or contamination", "equation": "SiH₂Cl₂(g) → SiH₂Cl* + Cl*", "surface": "H-covered Si(001)-2×1: rows of dimers, eight to a cell. Each dangling bond bears H, except at the reacting site. The site is the two atoms of one dimer (Si and Si), which are bare. What it costs to uncover a site isn't counted. In the equation, * marks a group on the surface.", "molecules": ["dichlorosilane"], "series": [{"series": "dissociative adsorption, as the reaction changes (crystal: Si; face: (001)-2×1; cover of the other sites: H; at the two atoms of one dimer (bare Si and bare Si))", "what_changes": "the reaction", "here": "SiH₂Cl₂(g) → SiH₂Cl* + Cl*"}, {"series": "dissociative adsorption, as the crystal changes (reaction: SiH₂Cl₂(g) → SiH₂Cl* + Cl*; face: (001)-2×1; cover of the other sites: H; site: the two atoms of one dimer)", "what_changes": "the crystal", "here": "Si, at the two atoms of one dimer (bare Si and bare Si)"}, {"series": "dissociative adsorption, as the crystal changes (reaction: SiH₂Cl₂(g) → SiH₂Cl* + Cl*; face: (001)-2×1; cover of the other sites: H; strain: that of growth on Si; at the two atoms of one dimer (bare Si and bare Si))", "what_changes": "the crystal", "here": "Si"}, {"series": "dissociative adsorption, as the face changes (reaction: SiH₂Cl₂(g) → SiH₂Cl* + Cl*; crystal: Si; cover of the other sites: H)", "what_changes": "the face", "here": "(001)-2×1, at the two atoms of one dimer (bare Si and bare Si)"}, {"series": "dissociative adsorption, as the cover of the other sites changes (reaction: SiH₂Cl₂(g) → SiH₂Cl* + Cl*; crystal: Si; face: (001)-2×1; at the two atoms of one dimer (bare Si and bare Si))", "what_changes": "the cover of the other sites", "here": "H"}, {"series": "dissociative adsorption, as the site changes (reaction: SiH₂Cl₂(g) → SiH₂Cl* + Cl*; crystal: Si; face: (001)-2×1; cover of the other sites: H)", "what_changes": "the site", "here": "at the two atoms of one dimer (bare Si and bare Si)"}, {"series": "dissociative adsorption, as the site's atoms change (reaction: SiH₂Cl₂(g) → SiH₂Cl* + Cl*; crystal: Si; face: (001)-2×1; cover of the other sites: H; site: the two atoms of one dimer)", "what_changes": "the site's atoms", "here": "at the two atoms of one dimer (bare Si and bare Si)"}, {"series": "dissociative adsorption, as a guest atom changes (reaction: SiH₂Cl₂(g) → SiH₂Cl* + Cl*; crystal: Si; face: (001)-2×1; cover of the other sites: H; at the two atoms of one dimer (bare Si and bare Si))", "what_changes": "a guest atom", "here": "none"}], "method": {"slab": "The slab has 7 atomic layers, and was built at the bulk's r²SCAN+rVV10 lattice constants. Its lowest two layers are held, as is the underside's ending of H. The top's reconstruction and cover were chosen, and weren't tested against others. For this record DFT relaxed all but the 64 held atoms of the slab's 158 (Si₁₁₂H₄₆), in a periodic cell of 15.37 by 15.37 Å at 90° (2.36 nm²) that is 27.5 Å high.", "dft": "Plane-wave PAW DFT in our DFT code, with a cutoff of 510 eV (around which the plane waves fade out), the single k-point (0.25, 0.25), Gaussian smearing of 0.02 eV and a dipole correction. Each gas is one molecule in a box, at the same cutoff. Structures were converged on r²SCAN+rVV10's own forces, to 0.03 eV/Å unless a doubt says otherwise, by our optimiser, in which a learned potential only chooses the next point. Each energy is then a single point with a search for lower electronic states, magnetic ones included. The values in HSE06-D3(BJ), rev-vdW-DF2 and RPBE are such single points on r²SCAN+rVV10's structures, and not those methods' own minima or saddles. RPBE has no dispersion term, so can put a state that dispersion binds, as it does a large adsorbed molecule, far too high.", "search": "Paths were searched with the potential PET-MAD (PET-MAD-S 1.6, learned from r²SCAN without spin), with D3(BJ) added. From 2 choices of reacting atoms it relaxed 112 poses with the bonds half made, tried to climb from 16 of them to saddles, and drove the bonds from 10 other starts, and found 10 paths, repeats included. 2 of the lowest paths were then tried in DFT. The record gives one that runs downhill from the gas if there is one, and otherwise the lowest, preferring those without side reactions. Each saddle has a negative curvature in DFT, and was followed down on both sides. A lower path, or another reaction altogether, may exist. Any barrier between the gas and the path's start wasn't searched for in DFT.", "clusters": "A value “on a cluster” is the slab's in HSE06-D3(BJ), plus the named method's less HSE06-D3(BJ)'s on H14Cl2Si10, which is cut from each structure around the reacting atoms, with H on its 12 cut bonds. A gas is its own cluster. Those runs are our DFT code's, all-electron and scalar-relativistic, with the functionals in x2c-TZVPPall with added diffuse functions, and with no counterpoise correction. CCSD(T) is on restricted Hartree–Fock orbitals, with a frozen core and frozen natural orbitals, in x2c-TZVPPall, and MP2 adds the step to x2c-QZVPPall with diffuse functions, without extrapolating. Whatever the cluster leaves out, such as most of a molecule's binding by dispersion, stays the hybrid's. As a test of the cut, the change from r²SCAN+rVV10 to HSE06-D3(BJ) in the reaction energy differs by 0.06 eV between cluster and slab, or 3% of that value.", "zero_point_terms": "They are harmonic, from the vibrations of 11 atoms at and around the reacting bonds, with all the others held. Each is for r²SCAN+rVV10's own states, and needn't suit a method whose value is between others.", "warnings": "The optimiser's points go through the program's interface for dynamics, which can warn of a trajectory's energy whenever the search jumps to an unrelated structure. A real change of electronic state at a given structure shows against its single point, and is then listed as a doubt."}, "known_errors": ["This sort of step missed our check against measurements. Against 3 measured activation energies of hydrides' and HCl's sticking on Si(001) and Ge(001), with zero-point terms added and the lowest of our mechanisms for each, r²SCAN+rVV10 was off by 0.33 eV on average (98% of their mean size), and too low in each. On the same structures the error was 0.26 eV (77%) in HSE06-D3(BJ), 0.21 eV (62%) in rev-vdW-DF2, 0.19 eV (57%) in RPBE. An apparent activation energy of sticking is only a rough measure of the saddle's energy from the gas.", "In 94 random steps of this kind, a second search with two to four times the tries found a path more than 0.1 eV lower, or one with no barrier, in 6, where barriers averaged 1.0 eV. Six slower ones hadn't ended, and neither search can find a mechanism that wasn't among its routes.", "On our structures, mostly of non-metals, VASP's single points repeated 133 of r²SCAN+rVV10's barriers to 0.008 eV on average (1% of their mean size), and 159 reaction energies to 0.012 eV (1%). A finer k-mesh moved such values by under 0.01 eV on average (under 1%), and by 0.17 eV at most.", "Energies are electronic ones, extrapolated to no smearing, with no zero-point, thermal or entropy terms and no spin–orbit coupling. They hold for this slab and coverage, and the slab's size wasn't varied for this case."], "reacting_bonds": {"site_and_mechanism": "SiH₂Cl goes to a surface Si atom and Cl to the other", "bonds_to_form": ["Si159–Si12", "Cl160–Si11"], "bonds_to_break": ["Si159–Cl160"]}, "outcome": "One saddle was found on the path.", "values": [{"quantity": "barrier", "definition": "The energy of the saddle less that of the path's start.", "eV": {"r²SCAN+rVV10": 0.05, "CCSD(T) on a cluster": 0.12, "HSE06-D3(BJ)": 0.01, "rev-vdW-DF2": 0.08, "RPBE": 0.07, "ωB97M-V on a cluster": 0.1}, "agreement": "The slab's 3 methods with dispersion span 0.07 eV.", "zero_point_term_to_add_eV": {"r²SCAN+rVV10": -0.01}}, {"quantity": "saddle's energy from the gas", "definition": "The energy of the saddle less that of the reactants apart. It's negative where the saddle lies below the gas's level.", "eV": {"r²SCAN+rVV10": -0.34, "CCSD(T) on a cluster": -0.27, "HSE06-D3(BJ)": -0.52, "rev-vdW-DF2": -0.32, "RPBE": 0.19, "ωB97M-V on a cluster": -0.43}, "agreement": "The slab's 3 methods with dispersion agree on the sign, and span 0.20 eV, or 59% of r²SCAN+rVV10's value. RPBE, without dispersion, has the opposite sign to r²SCAN+rVV10.", "zero_point_term_to_add_eV": {"r²SCAN+rVV10": 0.0}}, {"quantity": "reverse barrier", "definition": "The energy of the saddle less that of the path's end.", "eV": {"r²SCAN+rVV10": 2.07, "CCSD(T) on a cluster": 2.16, "HSE06-D3(BJ)": 2.07, "rev-vdW-DF2": 1.93, "RPBE": 1.86, "ωB97M-V on a cluster": 2.07}, "agreement": "The slab's 3 methods with dispersion span 0.14 eV, or 7% of r²SCAN+rVV10's value.", "zero_point_term_to_add_eV": {"r²SCAN+rVV10": -0.02}}, {"quantity": "largest rise", "definition": "Each method's own largest rise from one state to a later one, between the reactants and the products, among the states that it calculated. In r²SCAN+rVV10 it's from the path's start to the saddle.", "eV": {"r²SCAN+rVV10": 0.05, "CCSD(T) on a cluster": 0.12, "HSE06-D3(BJ)": 0.01, "rev-vdW-DF2": 0.08, "RPBE": 0.19, "ωB97M-V on a cluster": 0.1}, "agreement": "The slab's 3 methods with dispersion span 0.07 eV.", "zero_point_term_to_add_eV": {"r²SCAN+rVV10": -0.01}}, {"quantity": "adsorption energy", "definition": "The energy of the path's start less that of the reactants apart. It's negative where the gas binds, before it reacts. Only places near the reacting sites were searched.", "eV": {"r²SCAN+rVV10": -0.39, "CCSD(T) on a cluster": -0.4, "HSE06-D3(BJ)": -0.54, "rev-vdW-DF2": -0.4, "RPBE": 0.12, "ωB97M-V on a cluster": -0.53}, "agreement": "The slab's 3 methods with dispersion agree on the sign, and span 0.15 eV, or 38% of r²SCAN+rVV10's value. RPBE, without dispersion, has the opposite sign to r²SCAN+rVV10.", "zero_point_term_to_add_eV": {"r²SCAN+rVV10": 0.01}}, {"quantity": "reaction energy", "definition": "The energy of the path's end less that of the reactants apart. It's negative where the step releases energy. The product is the minimum in which this path ends, and may not be the lowest.", "eV": {"r²SCAN+rVV10": -2.42, "CCSD(T) on a cluster": -2.43, "HSE06-D3(BJ)": -2.59, "rev-vdW-DF2": -2.25, "RPBE": -1.67, "ωB97M-V on a cluster": -2.5}, "agreement": "The slab's 3 methods with dispersion agree on the sign, and span 0.34 eV, or 14% of r²SCAN+rVV10's value. RPBE, without dispersion, has the same sign as r²SCAN+rVV10.", "zero_point_term_to_add_eV": {"r²SCAN+rVV10": 0.02}}], "rate_constants": {"about": "log₁₀ of rates in s⁻¹ over one saddle at one site, by harmonic transition-state theory. Each takes its method's energies, and r²SCAN+rVV10's quantum vibrations of the atoms that the zero-point terms cover, with those under 50 cm⁻¹ raised to that. The spread is that of the methods with dispersion. It isn't the whole error, since tunnelling, other paths, anharmonic motion and the other atoms' entropy are left out. None is given where a barrier is too low for the theory, or from a molecule that the method binds by under 3kT. They haven't been checked against measurements, and aren't rates of growth or etching.", "tables": [{"of": "From the gas over the saddle. It's for a free site and an ideal gas at 1 Torr, and holds while adsorbed molecules mostly desorb again. None is given where they would mostly fill the site.", "rates": [{"celsius": 400, "log10_per_second": {"r²SCAN+rVV10": 3.2, "CCSD(T) on a cluster": 2.6, "HSE06-D3(BJ)": 4.5, "rev-vdW-DF2": 3.0, "RPBE": -0.8, "ωB97M-V on a cluster": 3.8}, "spread_in_decades": 1.9}, {"celsius": 600, "log10_per_second": {"r²SCAN+rVV10": 2.8, "CCSD(T) on a cluster": 2.4, "HSE06-D3(BJ)": 3.8, "rev-vdW-DF2": 2.7, "RPBE": -0.3, "ωB97M-V on a cluster": 3.3}, "spread_in_decades": 1.4}, {"celsius": 800, "log10_per_second": {"r²SCAN+rVV10": 2.6, "CCSD(T) on a cluster": 2.3, "HSE06-D3(BJ)": 3.4, "rev-vdW-DF2": 2.5, "RPBE": 0.1, "ωB97M-V on a cluster": 3.0}, "spread_in_decades": 1.1}, {"celsius": 1000, "log10_per_second": {"r²SCAN+rVV10": 2.5, "CCSD(T) on a cluster": 2.2, "HSE06-D3(BJ)": 3.2, "rev-vdW-DF2": 2.4, "RPBE": 0.4, "ωB97M-V on a cluster": 2.8}, "spread_in_decades": 1.0}]}, {"of": "From the path's start over the saddle. The molecule can desorb instead, so this doesn't rank gases by how readily they react.", "rates": [{"celsius": 400, "log10_per_second": {"r²SCAN+rVV10": 11.5, "CCSD(T) on a cluster": 10.9, "HSE06-D3(BJ)": null, "rev-vdW-DF2": 11.3, "RPBE": null, "ωB97M-V on a cluster": 11.1}}, {"celsius": 600, "log10_per_second": {"r²SCAN+rVV10": 11.6, "CCSD(T) on a cluster": 11.1, "HSE06-D3(BJ)": null, "rev-vdW-DF2": 11.4, "RPBE": null, "ωB97M-V on a cluster": 11.3}}, {"celsius": 800, "log10_per_second": {"r²SCAN+rVV10": 11.6, "CCSD(T) on a cluster": 11.3, "HSE06-D3(BJ)": null, "rev-vdW-DF2": 11.5, "RPBE": null, "ωB97M-V on a cluster": 11.4}}, {"celsius": 1000, "log10_per_second": {"r²SCAN+rVV10": 11.7, "CCSD(T) on a cluster": 11.4, "HSE06-D3(BJ)": null, "rev-vdW-DF2": 11.5, "RPBE": null, "ωB97M-V on a cluster": 11.4}}]}, {"of": "Backwards from the path's end over the saddle.", "rates": [{"celsius": 400, "log10_per_second": {"r²SCAN+rVV10": -3.1, "CCSD(T) on a cluster": -3.8, "HSE06-D3(BJ)": -3.1, "rev-vdW-DF2": -2.1, "RPBE": -1.5, "ωB97M-V on a cluster": -3.1}, "spread_in_decades": 1.7}, {"celsius": 600, "log10_per_second": {"r²SCAN+rVV10": 0.4, "CCSD(T) on a cluster": -0.1, "HSE06-D3(BJ)": 0.5, "rev-vdW-DF2": 1.2, "RPBE": 1.7, "ωB97M-V on a cluster": 0.5}, "spread_in_decades": 1.3}, {"celsius": 800, "log10_per_second": {"r²SCAN+rVV10": 2.7, "CCSD(T) on a cluster": 2.3, "HSE06-D3(BJ)": 2.7, "rev-vdW-DF2": 3.3, "RPBE": 3.7, "ωB97M-V on a cluster": 2.7}, "spread_in_decades": 1.0}, {"celsius": 1000, "log10_per_second": {"r²SCAN+rVV10": 4.2, "CCSD(T) on a cluster": 3.9, "HSE06-D3(BJ)": 4.2, "rev-vdW-DF2": 4.8, "RPBE": 5.0, "ωB97M-V on a cluster": 4.2}, "spread_in_decades": 0.9}]}]}, "notes": ["HSE06-D3(BJ)'s values, and those on a cluster that build on them, are less sure, since the program warned of the surface before the step (dispersion reference change)."], "states": {"about": "All of these are r²SCAN+rVV10's, unless a key names another method. An atom's number is its place in the cell, and a bonded neighbour is any atom within about 1.3 times the sum of the covalent radii, which at a saddle can be a mere contact. Energies count from the surface before the step, with any arriving gas far away. An imaginary wavenumber is from DFT's curvature along a direction that the optimiser's model gave, so its size is a lower limit. Stiff vibrations are the harmonic ones above 1300 cm⁻¹, of the atoms around the reacting bonds alone. Bader's charges are left out where their basins were doubtful, and on a slab with covalent bonds between like atoms, where their signs can mislead. Löwdin's are on another scale, and are too positive by the electrons that their orbitals miss, as their mean shows. A slab's gap and edges are those of the whole thin slab at its k-points, surface states and underside included, so they aren't the material's own. Those points omit Γ, so they can overstate even the slab's gap, and serve only to compare states. Where a molecule has no bound empty level, its LUMO is a state of its box. The dipole is the whole cell's, and is positive where its positive end is on top.", "in_order": [{"state": "the surface before the step", "is": "a minimum", "bonded_neighbours_Å": {"Si11": "Si12 2.30, Si23 2.38, Si27 2.38", "Si12": "Si11 2.30, Si28 2.33, Si24 2.33"}, "loewdin_charges_e": {"Si11": -0.14, "Si12": 0.22, "mean of all atoms": 0.04}, "gap_eV": {"r²SCAN+rVV10": 1.17, "HSE06-D3(BJ)": 1.56}, "band_edges_from_the_vacuum_eV": {"r²SCAN+rVV10": {"highest_filled": -5.15, "lowest_empty": -3.97}, "HSE06-D3(BJ)": {"highest_filled": -5.33, "lowest_empty": -3.77}}, "dipole_e_Å": 0.14}, {"state": "the arriving gas", "is": "a molecule of SiH₂Cl₂", "lengths_Å": {"Si159–Cl160": 2.04}, "stiff_vibrations_per_cm": [2268, 2280], "bonded_neighbours_Å": {"Si159": "H162 1.47, H163 1.47, Cl160 2.04, Cl161 2.04", "Cl160": "Si159 2.04"}, "loewdin_charges_e": {"Si159": 0.97, "Cl160": -0.24, "mean of all atoms": 0.07}, "homo_lumo_gap_eV": {"r²SCAN+rVV10": 7.38, "HSE06-D3(BJ)": 8.03}}, {"state": "the path's start", "is": "a minimum", "energy_eV": -0.39, "lengths_Å": {"Si159–Si12": 3.59, "Cl160–Si11": 2.68, "Si159–Cl160": 2.1}, "stiff_vibrations_per_cm": [2283, 2318], "bonded_neighbours_Å": {"Si11": "Si27 2.34, Si23 2.34, Si12 2.35, Cl160 2.68", "Si12": "Si11 2.35, Si28 2.39, Si24 2.39", "Si159": "H163 1.47, H162 1.47, Cl161 2.04, Cl160 2.10", "Cl160": "Si159 2.10, Si11 2.68"}, "loewdin_charges_e": {"Si11": 0.26, "Si12": -0.23, "Si159": 0.93, "Cl160": -0.15, "mean of all atoms": 0.04}, "gap_eV": {"r²SCAN+rVV10": 1.49, "HSE06-D3(BJ)": 1.91}, "dipole_e_Å": 0.34}, {"state": "the saddle", "is": "a saddle", "energy_eV": -0.34, "lengths_Å": {"Si159–Si12": 3.01, "Cl160–Si11": 2.39, "Si159–Cl160": 2.17}, "angles_deg": {"Cl160–Si159–Si12": 83, "Si159–Cl160–Si11": 101}, "imaginary_wavenumber_per_cm": 58, "stiff_vibrations_per_cm": [2273, 2324], "bonded_neighbours_Å": {"Si11": "Si27 2.34, Si23 2.34, Si12 2.36, Cl160 2.39", "Si12": "Si11 2.36, Si28 2.38, Si24 2.38", "Si159": "H163 1.46, H162 1.47, Cl161 2.08, Cl160 2.17", "Cl160": "Si159 2.17, Si11 2.39"}, "loewdin_charges_e": {"Si11": 0.28, "Si12": -0.22, "Si159": 0.86, "Cl160": -0.08, "mean of all atoms": 0.04}, "gap_eV": {"r²SCAN+rVV10": 1.67, "HSE06-D3(BJ)": 2.1}, "dipole_e_Å": 0.13}, {"state": "the path's end", "is": "a minimum", "energy_eV": -2.42, "lengths_Å": {"Si159–Si12": 2.33, "Cl160–Si11": 2.09, "Si159–Cl160": 3.93}, "stiff_vibrations_per_cm": [2205, 2218], "bonded_neighbours_Å": {"Si11": "Cl160 2.09, Si23 2.35, Si27 2.35, Si12 2.41", "Si12": "Si159 2.33, Si28 2.36, Si24 2.36, Si11 2.41", "Si159": "H162 1.48, H163 1.48, Cl161 2.06, Si12 2.33", "Cl160": "Si11 2.09"}, "loewdin_charges_e": {"Si11": 0.38, "Si12": -0.03, "Si159": 0.64, "Cl160": -0.24, "mean of all atoms": 0.04}, "gap_eV": {"r²SCAN+rVV10": 1.96, "HSE06-D3(BJ)": 2.42}, "dipole_e_Å": -0.04}]}, "structures": {"about": "Positions in Å of the reacting groups and the atoms that hold them, with the vacuum along +z. The slab is periodic in its plane, so two bonded atoms may be printed a cell apart. The minima and saddles are r²SCAN+rVV10's.", "the path's start": "Si11 8.71 7.69 14.63; Si12 10.98 7.69 15.24; Si23 7.80 5.73 13.74; Si24 11.41 5.83 13.80; Si27 7.80 9.65 13.74; Si28 11.41 9.55 13.80; Si159 9.07 6.94 18.19; Cl160 7.49 7.68 17.02; Cl161 8.20 6.29 19.92; H162 9.64 5.79 17.47; H163 9.97 8.06 18.48", "the saddle": "Si11 8.63 7.69 14.70; Si12 10.94 7.69 15.18; Si23 7.79 5.73 13.74; Si24 11.42 5.82 13.80; Si27 7.79 9.65 13.74; Si28 11.42 9.56 13.80; Si159 9.87 7.47 17.99; Cl160 7.95 7.70 16.99; Cl161 9.08 7.28 19.91; H162 10.43 6.15 17.72; H163 10.59 8.74 18.05", "the path's end": "Si11 8.40 7.68 14.94; Si12 10.81 7.68 14.98; Si23 7.79 5.75 13.75; Si24 11.42 5.76 13.76; Si27 7.79 9.63 13.76; Si28 11.43 9.62 13.78; Si159 11.55 7.52 17.19; Cl160 7.63 7.65 16.88; Cl161 10.95 9.17 18.28; H162 10.98 6.31 17.83; H163 13.03 7.45 17.25"}, "run_times": ["relaxations with the learned potential PET-MAD and D3(BJ) (158 atoms): 36 s on 8 vCPUs (Intel Xeon).", "search for the step's paths with the learned potential PET-MAD and D3(BJ) (163 atoms): 2,025 s on 16 vCPUs (Intel Xeon).", "r²SCAN+rVV10 relaxation in our DFT code, with the learned potential PET-MAD choosing the steps, 4 runs (158 to 163 atoms): 67 to 161 s each on 16 vCPUs (AMD EPYC).", "r²SCAN+rVV10 single point in our DFT code, with a search for lower electronic states, 7 runs (158 to 163 atoms): 93 to 171 s each on 16 vCPUs (AMD EPYC).", "r²SCAN+rVV10 relaxation of a molecule in our DFT code, with the learned potential PET-MAD choosing the steps (5 atoms): 17 s on 8 vCPUs (AMD EPYC).", "r²SCAN+rVV10 single point of a molecule in our DFT code, with a search for lower electronic states (5 atoms): 21 s on 8 vCPUs (AMD EPYC).", "r²SCAN+rVV10 search for saddles and their ends in our DFT code, with the learned potential PET-MAD choosing the steps (163 atoms): 683 s on 16 vCPUs (AMD EPYC).", "rev-vdW-DF2 single point of a molecule in our DFT code, with a search for lower electronic states (5 atoms): 11 s on 8 vCPUs (AMD EPYC).", "RPBE single point of a molecule in our DFT code, with a search for lower electronic states (5 atoms): 7 s on 8 vCPUs (AMD EPYC).", "HSE06-D3(BJ) single point of a molecule in our DFT code, with a search for lower electronic states (5 atoms): 16 s on 8 vCPUs (AMD EPYC).", "rev-vdW-DF2 single point in our DFT code, with a search for lower electronic states (158 atoms): 67 s on 16 vCPUs (AMD EPYC).", "RPBE single point in our DFT code, with a search for lower electronic states (158 atoms): 57 s on 16 vCPUs (AMD EPYC).", "HSE06-D3(BJ) single point in our DFT code, with a search for lower electronic states (158 atoms): 22 s on one H200.", "rev-vdW-DF2 single points on 3 structures in our DFT code, with a search for lower electronic states (163 atoms): 190 s on 16 vCPUs (AMD EPYC).", "RPBE single points on 3 structures in our DFT code, with a search for lower electronic states (163 atoms): 181 s on 16 vCPUs (AMD EPYC).", "HSE06-D3(BJ) single points on 3 structures in our DFT code, with a search for lower electronic states (163 atoms): 76 s on one H200.", "r²SCAN+rVV10 force constants by finite differences in our DFT code, 4 runs (158 to 163 atoms): 352 to 775 s each on 16 vCPUs (AMD EPYC).", "r²SCAN+rVV10 force constants by finite differences in our DFT code (5 atoms): 58 s on 8 vCPUs (AMD EPYC).", "single points of a molecule or a capped cluster in HSE06-D3(BJ), ωB97M-V, r²SCAN+rVV10, in a triple-zeta basis, in our DFT code, 5 runs (5 to 26 atoms): 3 to 41 s each on 8 vCPUs (AMD EPYC).", "CCSD(T) of a molecule or a capped cluster in a triple-zeta basis, with MP2 in a quadruple-zeta one, in our DFT code, 4 runs (21 to 26 atoms): 60 to 203 s each on 32 vCPUs (AMD EPYC).", "CCSD(T) of a molecule or a capped cluster in a triple-zeta basis, with MP2 in a quadruple-zeta one, in our DFT code (5 atoms): 5 s on 8 vCPUs (AMD EPYC)."]}